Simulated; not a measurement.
{"property": "adsorption energy beyond DFT", "adsorbate": "HfCl4", "adsorbate_name": "hafnium tetrachloride", "adsorbate_formula": "Cl4Hf", "surface": "Mo(110), with half a layer of O in threefold hollows (2×1)", "series": ["Adsorption of compounds of Hf on Mo(110), with half a layer of O in threefold hollows (2×1), changing the ligands", "Adsorption of the compounds MCl4 on Mo(110), with half a layer of O in threefold hollows (2×1), changing the central atom M", "Adsorption of HfCl4 on metals with adsorbed O, changing the metal, with its usual cover of O", "Adsorption of HfCl4 on the metals, nitrides and oxides that meet in selective deposition, changing the surface"], "definition": "The energy of the slab with one adsorbate, less those of the relaxed clean slab and the free adsorbate, so that a negative one means binding. It has no zero-point, thermal or spin–orbit term.", "slab": "The slab was cut from the bulk crystal, with 4 atomic layers. The lowest 2 are held at the bulk's places. Its cell has 64 Mo and 8 O, and one adsorbate on one side, which is 0.89 per nm².", "structures": "A value beyond DFT is from single points on r²SCAN+rVV10's lattice and structures, and not at its own minimum. The structure with the adsorbate is the lowest found in which it stays whole, from poses that learned potentials proposed. Its Hf is bonded to 2 O of the surface; 1 of its Cl is bonded to 2 Mo of the surface; 1 of its Cl is bonded to 1 Mo of the surface.", "methods": {"RPA": "Exact exchange and the RPA's correlation on PBEsol's orbitals, with PAW, cutoffs of 570 eV for the orbitals and 200 eV for the response, and the DFT code's own corrections for that cutoff and for the mesh. It takes the whole slab, without spin, in a cell 24 Å high, with a shifted 2×2 mesh, and the free adsorbate in a box. The slab has Fermi–Dirac smearing of 0.1 eV.", "the functionals": "Plane-wave PAW DFT, with a dipole correction and Gaussian smearing of 0.2 eV, extrapolated to none. r²SCAN+rVV10 relaxed the slabs at a cutoff of 570 eV with a Γ-centred 3×3 mesh. rev-vdW-DF2 and vdW-DF2 each relaxed the lowest structure and its references again, with no search of its own (so a looser form may be lower in it) and with the slab scaled to its own lattice, at 510 eV (570 for vdW-DF2). The free adsorbate is in a box, at Γ with 0.01 eV of smearing. The DFT code's cutoffs are the middle of a smooth edge, and its single points have its search for lower electronic states. The slab's runs have no spin."}, "known_errors": {"beyond DFT": "This sort of face and adsorbate is unchecked against measurements. Against 16 measured energies of NH₃ and small organic molecules on Cu, Ag, Au and Pt, RPA erred by 0.12 eV (18%) on average, and missed our marks for changes between like cases; r²SCAN+rVV10 erred by 0.22 eV (31%) in the same cases. In tests of convergence alone, a finer mesh or a higher response cutoff moved the RPA by 0.01 eV (1%) on average.", "the functionals": "This sort of face wasn't checked against measurements. On others r²SCAN+rVV10 mostly bound small adsorbates too strongly, with mean errors of 23% for atoms, radicals and CO on bare metals, 31% for other molecules there and 41% on bare conducting compounds. Against the RPA on its own structures, on Cu, Ru, Mo and TiN, r²SCAN+rVV10 bound molecules more strongly by 0.42 eV on average (44%, in 38 cases), and atoms and radicals by 0.45 eV (12%, in 17). rev-vdW-DF2 did so by 21% and 13%. In 70 random cases, two searches that were at least as thorough as this one differed by over 0.05 eV in five (by up to 1.2 eV, or about 50%), and in a sixth only one of them found a minimum with the molecule whole. So a lower structure is missed in a few per cent or more. In 25 cases, 1.3 to 2 times the area moved the energy by 0.02 eV on average (1%), and 0.19 at most. On ten metallic faces two more held layers moved CO's and O's energies by 0.06 eV on average (2%), and by 0.13 at most."}, "notes": ["The pattern of O is borrowed from W(110).", "In r²SCAN+rVV10 the search also met a lower product of a reaction, so the whole adsorbate is at best metastable."], "adsorption_energy_eV": {"RPA": -2.3, "r²SCAN+rVV10": -2.45, "rev-vdW-DF2": -2.06, "vdW-DF2": -1.59}, "agreement": "All the methods agree on the sign.", "structure": {"about": "In Å, from the slab's nearest atom, with z along the outward normal.", "cell_ang": [[10.891, 0.0, 0.0], [-3.63, 10.268, 0.0], [0.0, 0.0, 29.0]], "adsorbate": ["Hf 0.37 -1.25 1.72", "Cl 0.69 -3.08 3.13", "Cl -2.06 -1.54 1.35", "Cl 0.29 0.54 3.21", "Cl 2.81 -0.65 1.18"], "nearest_atoms_of_the_slab": ["O 0.00 0.00 0.00", "O 0.76 -2.54 0.00", "Mo 3.88 -0.90 -1.18", "Mo -1.62 -0.89 -1.18", "Mo 1.31 -0.92 -1.28", "O 5.39 0.01 -0.09", "O -4.69 -2.61 -0.12", "Mo -4.17 -0.97 -1.24", "Mo 2.99 1.76 -1.31", "Mo -3.26 -3.55 -1.23", "Mo -0.67 -3.44 -1.29", "Mo 2.18 -3.53 -1.21", "O 4.42 2.55 -0.11"]}, "run_times": ["the RPA on PBEsol's orbitals, in the DFT code, 2 runs (72 to 77 atoms): 219 to 229 s each on one H200.", "the RPA on PBEsol's orbitals, for the free adsorbate, in the DFT code (5 atoms): 23 s on one H100."]}